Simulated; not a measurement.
{"formula": "La3Mg4Al2", "space_group": "C2/m", "property": "Bader charges", "method": {"name": "r²SCAN, with Bader's analysis of the density", "program": "our DFT code", "known_error": "In our tests on over 100 crystals, our DFT code's and VASP's mean charges of an element differed by 0.01 e in the median, and by about 0.3 e at most, in perchlorates, where our DFT code's match a calculation with all the electrons."}, "notes": ["Sites are numbered by element in the order of the structure's list, and are given only where an element's atoms differ by 0.05 e or more.", "A Bader charge is not an oxidation state: in a salt it's usually smaller, and in an alloy it also counts how the atoms share the space.", "Our own script averages the atoms' charges, and gives any maximum of the density on a bond between two like atoms of a non-metal or metalloid to those atoms.", "Electrons between the atoms, as in an electride, count as an atom's unless the density has a maximum there."], "structure": {"cell": {"a": 11.333, "b": 4.86, "c": 9.925, "beta": 115.12}, "sites": [["La", "2a", 0, 0, 0], ["La", "4i", 0.486, 0, 0.7017], ["Mg", "4i", 0.1426, 0, 0.5545], ["Mg", "4i", 0.2595, 0, 0.8903], ["Al", "4i", 0.2344, 0, 0.3234]], "relaxed_in": "r²SCAN", "starting_structure": "a calculated one from the Alexandria database"}, "values": {"mean_charges_e": {"La": 0.92, "Mg": 0.59, "Al": -2.38}, "charges_of_unlike_sites_e": {"La1": 0.6, "La2": 1.09, "Mg1": 1.04, "Mg2": 0.14}, "mean_basin_volumes_Å3": {"La": 29.9, "Mg": 17.4, "Al": 42.2}, "electrons_outside_the_atoms_per_formula_unit": 0.35}, "ground_state": {"method": "r²SCAN", "program": "our DFT code", "energy_above_hull_meV_per_atom": 102, "magnetic_order": "none"}, "notes_on_the_results": {"notes": ["The density has maxima away from the nuclei, whose 0.35 electrons per formula unit belong to no atom."]}, "run_times": {"this_property": ["Our DFT code, r²SCAN single point with Bader charges (9 atoms, 400 k-points): 12 s on 16 vCPUs (AMD EPYC)."]}}